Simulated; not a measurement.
{"title": "SiH₂(g) + H* → SiH₃*, at a surface Si atom on H-covered 4H-SiC(0001)", "sort": "insertion in a surface bond", "process": "epitaxy on 4H-SiC from the vapour, or its doping, pretreatment or contamination", "equation": "SiH₂(g) + H* → SiH₃*", "surface": "H-covered 4H-SiC(0001): the face that ends in Si. Each dangling bond bears H. The site is a surface Si atom. In the equation, * marks a group on the surface.", "molecules": ["silylene"], "series": [{"series": "insertion in a surface bond, as the reaction changes (crystal: 4H-SiC; face: (0001); cover of the other sites: H; at a surface Si atom)", "what_changes": "the reaction", "here": "SiH₂(g) + H* → SiH₃*"}, {"series": "insertion in a surface bond, as the crystal changes (reaction: SiH₂(g) + H* → SiH₃*; face: (0001); cover of the other sites: H)", "what_changes": "the crystal", "here": "4H-SiC, at a surface Si atom"}, {"series": "insertion in a surface bond, as the face changes (reaction: SiH₂(g) + H* → SiH₃*; crystal: 4H-SiC; cover of the other sites: H)", "what_changes": "the face", "here": "(0001), at a surface Si atom"}], "method": {"slab": "The slab has 8 atomic layers, and was built at the bulk's r²SCAN+rVV10 lattice constants. Its lowest two layers are held, as is the underside's ending of H. The top's reconstruction and cover were chosen, and weren't tested against others. For this record DFT relaxed all but the 36 held atoms of the slab's 120 (Si₄₈C₄₈H₂₄), in a periodic cell of 10.65 by 10.65 Å at 120° (0.98 nm²) that is 25 Å high.", "dft": "Plane-wave PAW DFT in our DFT code, with a cutoff of 510 eV (around which the plane waves fade out), a 2×2 mesh of k-points shifted from Γ by 0.5 and 0.5 of a step, Gaussian smearing of 0.02 eV and a dipole correction. Each gas is one molecule in a box, at the same cutoff. Structures were converged on r²SCAN+rVV10's own forces, to 0.03 eV/Å unless a doubt says otherwise, by our optimiser, in which a learned potential only chooses the next point. Each energy is then a single point with a search for lower electronic states, magnetic ones included. The values in HSE06-D3(BJ), rev-vdW-DF2, RPBE and ωB97M-V are such single points on r²SCAN+rVV10's structures, and not those methods' own minima or saddles. RPBE has no dispersion term, so can put a state that dispersion binds, as it does a large adsorbed molecule, far too high.", "search": "Paths were searched with the potential PET-MAD (PET-MAD-S 1.6, learned from r²SCAN without spin), with D3(BJ) added. From 1 choice of reacting atoms it relaxed 105 poses with the bonds half made, tried to climb from 11 of them to saddles, and drove the bonds from 10 other starts, and found 17 paths, repeats included. 3 of the lowest paths were then tried in DFT. The record gives one that runs downhill from the gas if there is one, and otherwise the lowest, preferring those without side reactions. A lower path, or another reaction altogether, may exist. Any barrier between the gas and the path's start wasn't searched for in DFT.", "clusters": "A value “on a cluster” is the slab's in ωB97M-V, plus the named method's less ωB97M-V's on C3H12Si2, which is cut from each structure around the reacting atoms, with H on its 9 cut bonds. A gas is its own cluster. Those runs are our DFT code's, all-electron and scalar-relativistic, with the functionals in x2c-TZVPPall with added diffuse functions, and with no counterpoise correction. CCSD(T) is on restricted Hartree–Fock orbitals, with a frozen core and frozen natural orbitals, in x2c-TZVPPall, and MP2 adds the step to x2c-QZVPPall with diffuse functions, without extrapolating. Whatever the cluster leaves out, such as most of a molecule's binding by dispersion, stays the hybrid's. As a test of the cut, the change from r²SCAN+rVV10 to ωB97M-V in the reaction energy differs by 0.11 eV between cluster and slab, or 12% of that value.", "zero_point_terms": "They are harmonic, from the vibrations of 8 atoms at and around the reacting bonds, with all the others held. Each is for r²SCAN+rVV10's own states, and needn't suit a method whose value is between others.", "warnings": "The optimiser's points go through the program's interface for dynamics, which can warn of a trajectory's energy whenever the search jumps to an unrelated structure. A real change of electronic state at a given structure shows against its single point, and is then listed as a doubt."}, "known_errors": ["This sort of step hasn't been checked against measurements. Where 17 of our saddles' energies from the gas were set against experiments, mostly for small molecules on silicon and metals, r²SCAN+rVV10 was off by 0.38 eV on average (70% of their mean size), and too low in 16. On the same structures the error was 0.30 eV (55%) in rev-vdW-DF2, 0.28 eV (51%) in RPBE.", "In 94 random steps of this kind, a second search with two to four times the tries found a path more than 0.1 eV lower, or one with no barrier, in 6, where barriers averaged 1.0 eV. Six slower ones hadn't ended, and neither search can find a mechanism that wasn't among its routes.", "On our structures, mostly of non-metals, VASP's single points repeated 133 of r²SCAN+rVV10's barriers to 0.008 eV on average (1% of their mean size), and 159 reaction energies to 0.012 eV (1%). A finer k-mesh moved such values by under 0.01 eV on average (under 1%), and by 0.17 eV at most.", "Energies are electronic ones, extrapolated to no smearing, with no zero-point, thermal or entropy terms and no spin–orbit coupling. They hold for this slab and coverage, and the slab's size wasn't varied for this case."], "doubts": ["Some of these results are doubtful; see the notes after them."], "reacting_bonds": {"site_and_mechanism": "the Si atom enters the Si–H bond", "bonds_to_form": ["Si121–Si5", "Si121–H119"], "bonds_to_break": ["Si5–H119"]}, "outcome": "No barrier was found along this path. DFT followed it downhill to the reacted state. It starts 0.22 eV below the reactants apart, with the gas's nearest atom 2.8 Å from one of the surface's.", "values": [{"quantity": "barrier from the path's start to its end", "definition": "No saddle was found, in r²SCAN+rVV10. The other methods didn't test that.", "eV": {"r²SCAN+rVV10": 0.0}}, {"quantity": "reaction energy", "definition": "The energy of the path's end less that of the reactants apart. It's negative where the step releases energy. The product is the minimum in which this path ends, and may not be the lowest.", "eV": {"r²SCAN+rVV10": -0.98, "CCSD(T) on a cluster": -0.66, "HSE06-D3(BJ)": -1.1, "rev-vdW-DF2": -0.86, "RPBE": -0.31, "ωB97M-V": -0.73}, "agreement": "The slab's 4 methods with dispersion agree on the sign, and span 0.37 eV, or 38% of r²SCAN+rVV10's value. RPBE, without dispersion, has the same sign as r²SCAN+rVV10.", "zero_point_term_to_add_eV": {"r²SCAN+rVV10": 0.09}}, {"quantity": "reaction energy to the lowest product found", "definition": "The same equation's energy, to the lowest product of a separate search over sites and conformers, which a learned potential proposed and DFT relaxed. No path to that product was calculated. This case's series take this value. Its route or site, before it relaxed: the Si atom enters the Si–H bond. In it Si5 is bonded to C18, C19, C15 and Si121; H119 is bonded to Si121; Si121 is bonded to H123, H122, H119 and Si5.", "eV": {"r²SCAN+rVV10": -2.65, "HSE06-D3(BJ)": -2.76, "rev-vdW-DF2": -2.43, "RPBE": -2.01, "ωB97M-V": -2.4}, "agreement": "The slab's 4 methods with dispersion agree on the sign, and span 0.36 eV, or 14% of r²SCAN+rVV10's value. RPBE, without dispersion, has the same sign as r²SCAN+rVV10."}], "states": {"about": "All of these are r²SCAN+rVV10's, unless a key names another method. An atom's number is its place in the cell, and a bonded neighbour is any atom within about 1.3 times the sum of the covalent radii, which at a saddle can be a mere contact. Energies count from the surface before the step, with any arriving gas far away. Stiff vibrations are the harmonic ones above 1300 cm⁻¹, of the atoms around the reacting bonds alone. A slab's gap and edges are those of the whole thin slab at its k-points, surface states and underside included, so they aren't the material's own. Those points omit Γ, so they can overstate even the slab's gap, and serve only to compare states. Where a molecule has no bound empty level, its LUMO is a state of its box. The dipole is the whole cell's, and is positive where its positive end is on top.", "in_order": [{"state": "the surface before the step", "is": "a minimum", "lengths_Å": {"Si5–H119": 1.49}, "stiff_vibrations_per_cm": [2171], "bonded_neighbours_Å": {"Si5": "H119 1.49, C18 1.88, C19 1.88, C15 1.88", "H119": "Si5 1.49"}, "bader_charges_e": {"Si5": 2.86, "H119": -0.69}, "gap_eV": {"r²SCAN+rVV10": 3.15, "HSE06-D3(BJ)": 3.76}, "band_edges_from_the_vacuum_eV": {"r²SCAN+rVV10": {"highest_filled": -6.18, "lowest_empty": -3.02}, "HSE06-D3(BJ)": {"highest_filled": -6.55, "lowest_empty": -2.79}}, "dipole_e_Å": -0.99}, {"state": "the arriving gas", "is": "a molecule of SiH₂", "stiff_vibrations_per_cm": [2040, 2044], "bonded_neighbours_Å": {"Si121": "H123 1.52, H122 1.52"}, "bader_charges_e": {"Si121": 1.38}, "homo_lumo_gap_eV": {"r²SCAN+rVV10": 2.58, "HSE06-D3(BJ)": 3.01}}, {"state": "the path's start", "is": "no minimum, but the point from which DFT's free relaxation began, as the potential's search placed it", "energy_eV": -0.22, "lengths_Å": {"Si121–Si5": 4.32, "Si121–H119": 2.81, "Si5–H119": 1.51}}, {"state": "the path's end", "is": "a minimum", "energy_eV": -0.98, "lengths_Å": {"Si121–Si5": 2.53, "Si121–H119": 1.52, "Si5–H119": 2.08}, "stiff_vibrations_per_cm": [2073, 2074, 2083], "bonded_neighbours_Å": {"Si5": "C18 1.90, C15 1.90, C19 1.90, Si121 2.53", "H119": "Si121 1.52", "Si121": "H119 1.52, H123 1.52, H122 1.52, Si5 2.53"}, "bader_charges_e": {"Si5": 2.51, "H119": -0.66, "Si121": 1.6, "sum over the atoms from the gas": 0.28}, "gap_eV": {"r²SCAN+rVV10": 3.16, "HSE06-D3(BJ)": 3.76}, "dipole_e_Å": -0.98}]}, "structures": {"about": "Positions in Å of the reacting groups and the atoms that hold them, with the vacuum along +z. The slab is periodic in its plane, so two bonded atoms may be printed a cell apart. The minima and saddles are r²SCAN+rVV10's.", "the path's start": "Si5 1.78 3.08 15.25; C15 0.89 1.54 14.64; C18 3.55 3.08 14.63; C19 0.89 4.61 14.63; H119 1.78 3.09 16.76; Si121 1.85 3.35 19.56; H122 2.31 1.89 19.51; H123 0.40 2.93 19.39", "the path's end": "Si5 1.78 3.07 15.32; C15 0.89 1.54 14.66; C18 3.55 3.07 14.66; C19 0.89 4.61 14.66; H119 2.40 4.16 16.98; Si121 1.78 3.08 17.85; H122 2.40 1.99 16.99; H123 0.52 3.07 16.99"}, "notes_on_the_results": {"doubts": ["This path leaves a fragment's three H atoms on its site's side, like an umbrella blown inside out. So the path's reaction energy, and any reverse barrier, are those of a form that lies well above the plain product.", "The single point of the arriving gas has a force of 0.24 eV/Å, where the run that made its structure had 0.01."]}, "run_times": ["relaxations with the learned potential PET-MAD and D3(BJ) (120 atoms): 16 s on 8 vCPUs (Intel Xeon).", "search for the step's paths with the learned potential PET-MAD and D3(BJ) (123 atoms): 2,195 s on 16 vCPUs (Intel Xeon).", "r²SCAN+rVV10 relaxation in our DFT code, with the learned potential PET-MAD choosing the steps, 5 runs (120 to 123 atoms): 25 to 108 s each on 16 vCPUs (AMD EPYC, Intel Xeon).", "r²SCAN+rVV10 single point in our DFT code, with a search for lower electronic states, 7 runs (120 to 123 atoms): 52 to 347 s each on 16 vCPUs (AMD EPYC, Intel Xeon).", "r²SCAN+rVV10 relaxation of a molecule in our DFT code, with the learned potential PET-MAD choosing the steps (3 atoms): 16 s on 8 vCPUs (AMD EPYC).", "r²SCAN+rVV10 single point of a molecule in our DFT code, with a search for lower electronic states (3 atoms): 55 s on 8 vCPUs (AMD EPYC).", "r²SCAN+rVV10 search for saddles and their ends in our DFT code, with the learned potential PET-MAD choosing the steps (123 atoms): 632 s on 16 vCPUs (AMD EPYC).", "rev-vdW-DF2 single point of a molecule in our DFT code, with a search for lower electronic states (3 atoms): 14 s on 8 vCPUs (AMD EPYC).", "RPBE single point of a molecule in our DFT code, with a search for lower electronic states (3 atoms): 8 s on 8 vCPUs (AMD EPYC).", "HSE06-D3(BJ) single point of a molecule in our DFT code, with a search for lower electronic states (3 atoms): 20 s on 8 vCPUs (AMD EPYC).", "ωB97M-V single point of a molecule in our DFT code, with a search for lower electronic states (3 atoms): 45 s on 8 vCPUs (AMD EPYC).", "rev-vdW-DF2 single point in our DFT code, with a search for lower electronic states, 3 runs (120 to 123 atoms): 41 to 81 s each on 16 vCPUs (AMD EPYC, Intel Xeon).", "RPBE single point in our DFT code, with a search for lower electronic states, 3 runs (120 to 123 atoms): 29 to 77 s each on 16 vCPUs (AMD EPYC, Intel Xeon).", "HSE06-D3(BJ) single point in our DFT code, with a search for lower electronic states, 2 runs (120 to 123 atoms): 14 to 16 s each on one H200.", "ωB97M-V single point in our DFT code, with a search for lower electronic states, 2 runs (120 to 123 atoms): 30 to 37 s each on one H200.", "r²SCAN+rVV10 force constants by finite differences in our DFT code, 2 runs (120 to 123 atoms): 174 to 336 s each on 16 vCPUs (AMD EPYC).", "r²SCAN+rVV10 force constants by finite differences in our DFT code (3 atoms): 43 s on 8 vCPUs (AMD EPYC).", "search for the lowest product with the learned potential PET-MAD and D3(BJ) (123 atoms): 234 s on 16 vCPUs (AMD EPYC).", "HSE06-D3(BJ) single point in our DFT code, with a search for lower electronic states (123 atoms): 16 s on one H100.", "ωB97M-V single point in our DFT code, with a search for lower electronic states (123 atoms): 46 s on one H100.", "single points of a molecule or a capped cluster in HSE06-D3(BJ), ωB97M-V, r²SCAN+rVV10, in a triple-zeta basis, in our DFT code, 3 runs (3 to 17 atoms): 4 to 11 s each on 8 vCPUs (AMD EPYC).", "CCSD(T) of a molecule or a capped cluster in a triple-zeta basis, with MP2 in a quadruple-zeta one, in our DFT code, 3 runs (3 to 17 atoms): 5 to 71 s each on 8 vCPUs (AMD EPYC)."]}